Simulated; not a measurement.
{"material": "amorphous Hf₇₁Si₂₉ oxynitride with 43% N", "family": "amorphous high-κ oxides", "design": {"base": "Hf", "second": "Si", "second_percent": 29, "third": null, "third_percent": 0, "fourth": null, "fourth_percent": 0, "nitrogen": 43}, "nominal_atomic_percent": {"Hf": 26.83, "N": 26.75, "O": 35.46, "Si": 10.96}, "method": "One cell of this glass, which learned potentials quenched from the melt and DFT then relaxed. One cell's values scatter about the glass's. Springs kept the hot anions from pairing. So fast a quench leaves more disorder than a real glass has, and the composition may really crystallise or unmix. VASP then calculated the cells in r²SCAN+rVV10 at one k-point, without spin. A cell counts as relaxed if no force is over 0.15 eV/Å. A learned potential proposes how the ions follow a strain or a field, and directions in which it slides are pinned. That can leave one cell's modulus a fifth too high. The moduli are Voigt's averages, an upper bound. Neighbours are counted within 1.32 times the cation's usual distance to its three nearest anions, and their means are over the cations. The mean bond length averages each kind of bond's median. The formation energy is from the elements' crystals and molecules, whose runs had their own cutoff and k-meshes, with no correction. The electrons' responses are plain r²SCAN's. The spectrum is of independent electrons on a finer mesh, with the empty bands raised by HSE06's shift. Tauc's line is fitted where α is 30,000 to 200,000 per cm, and no gap is given where it ends well below the cells' lowest transitions. The index is at 633 nm, from ε∞ in a finite field, with that spectrum's dispersion.", "check_against_measurements": {"summary": "Against measurements on dense films and bulk glasses of oxides and oxynitrides, this method's mean error, and its root-mean-square error in a change, were: density 1% low and 5% (45 cases); Young's modulus 18% low and 21% (29 cases); index 1% high and 3% (34 cases); dielectric constant κ 3% low and 37% (76 cases); Tauc gap 13% low and 23% (31 cases, and 1 with no value). Over amorphous materials of all sorts, they were 1% high and 2% for 50 bond lengths, and 1% high and 13% for 53 coordination numbers. No formation energy or thermal conductivity was compared.", "properties": {"density": {"bar": "met", "least_change_taken_as_resolved": "12%"}, "Young's modulus": {"bar": "missed, with an error in a change of 21% (23% among films), against a bar of 11% and 64% for predicting no change", "least_change_taken_as_resolved": "26%"}, "refractive index": {"bar": "missed, with an error in a change of 4.1% among films, against a bar of 3.5% and 19% for predicting no change", "least_change_taken_as_resolved": "7%"}, "dielectric constant κ": {"bar": "missed, with an error in a change of 37% (45% among films), against a bar of 15% and 90% for predicting no change", "least_change_taken_as_resolved": "57%"}, "Tauc gap": {"bar": "missed, with an error in a change of 23%, against a bar of 9% and 39% for predicting no change", "least_change_taken_as_resolved": "26%"}, "mean bond length": {"bar": "missed, with an error in a change of 2.7% among films, against a bar of 2% and 22% for predicting no change", "least_change_taken_as_resolved": "4%"}, "mean coordination number": {"bar": "missed, with an error in a change of 13% (15% among films), against a bar of 10% and 69% for predicting no change", "least_change_taken_as_resolved": "17%"}}}, "atoms_in_the_cell": {"Hf": 26, "N": 26, "O": 35, "Si": 11}, "density_g_per_cm3": 8.076, "youngs_modulus_gpa": 154.374, "mean_coordination": 5.243, "mean_bond_length_angstrom": 2.026, "formation_energy_ev_per_atom": -2.597, "static_dielectric_constant": 18.182, "refractive_index": 2.242, "tauc_gap_ev": 3.483, "bulk_modulus_gpa": 136.539, "shear_modulus_gpa": 58.851, "electronic_dielectric_constant": 4.793, "hse06_gap_between_levels_at_gamma_ev": 3.55, "failures": [], "structure_from_the_learned_potential": {"cubic_cell_side_angstrom": 10.649, "positions_angstrom": {"Hf": [[2.324, 2.626, 1.499], [5.269, 3.77, 2.874], [0.421, 2.406, 9.696], [8.169, 8.286, 0.849], [0.196, 1.998, 3.977], [2.568, 9.396, 7.599], [8.162, 3.334, 5.094], [7.015, 7.48, 3.703], [9.331, 10.641, 7.166], [5.256, 7.205, 7.658], [3.846, 8.962, 10.561], [0.14, 4.396, 6.969], [2.821, 6.869, 2.3], [2.307, 6.657, 6.214], [0.024, 5.402, 0.533], [4.579, 4.25, 6.707], [10.47, 5.91, 4.131], [3.732, 1.449, 4.821], [0.819, 9.733, 2.166], [6.482, 1.656, 7.404], [2.741, 5.661, 9.265], [5.667, 3.513, 9.745], [3.513, 1.259, 8.979], [9.042, 7.397, 6.72], [0.261, 8.24, 9.749], [5.814, 6.266, 0.046]], "N": [[2.057, 6.004, 4.176], [5.988, 8.074, 9.688], [2.072, 9.324, 9.656], [7.121, 6.499, 1.671], [1.669, 4.068, 0.057], [4.059, 1.948, 2.665], [1.451, 3.484, 3.137], [7.038, 4.553, 3.641], [2.985, 0.726, 7.031], [2.703, 8.951, 1.972], [4.791, 10.35, 9.215], [0.216, 6.364, 6.349], [0.998, 2.597, 7.863], [4.841, 5.326, 8.798], [10.151, 3.973, 5.121], [4.019, 10.097, 4.24], [9.643, 5.357, 2.357], [9.511, 9.15, 5.779], [10.04, 9.532, 0.643], [4.937, 10.117, 1.459], [4.659, 2.68, 8.13], [8.796, 2.159, 3.521], [7.355, 2.696, 8.981], [3.068, 7.363, 8.074], [3.954, 3.668, 4.751], [7.554, 10.051, 10.514]], "O": [[9.056, 1.449, 0.929], [5.357, 4.407, 0.93], [8.606, 6.701, 4.736], [6.37, 3.487, 6.24], [1.183, 6.894, 1.238], [0.807, 6.302, 9.313], [8.853, 4.594, 7.544], [1.873, 1.954, 5.26], [4.777, 7.756, 2.965], [8.066, 8.76, 2.738], [9.7, 3.984, 9.859], [6.519, 1.788, 2.051], [0.588, 10.44, 4.07], [2.031, 1.425, 10.405], [7.18, 10.338, 7.915], [0.999, 1.147, 2.102], [1.686, 8.643, 5.81], [3.586, 4.882, 2.508], [0.747, 10.468, 7.502], [6.435, 8.921, 4.924], [0.287, 8.075, 3.602], [4.58, 8.993, 6.716], [3.759, 6.81, 0.325], [4.693, 1.944, 0.129], [9.417, 6.986, 10.616], [7.926, 3.701, 1.296], [8.151, 1.632, 6.36], [5.487, 0.745, 5.771], [4.481, 6.175, 6.053], [9.592, 8.642, 8.339], [10.447, 1.265, 5.953], [7.137, 7.098, 7.133], [2.386, 4.845, 7.287], [7.273, 5.157, 9.724], [9.705, 0.807, 9.244]], "Si": [[5.196, 9.783, 5.429], [7.977, 5.062, 2.242], [1.31, 1.279, 6.758], [0.298, 9.063, 4.93], [6.415, 9.742, 9.297], [2.651, 4.419, 3.855], [5.081, 1.128, 1.532], [8.285, 4.104, 9.006], [8.128, 2.234, 2.002], [9.053, 0.15, 10.6], [4.188, 9.322, 2.772]]}}, "structure_relaxed_by_dft": {"cubic_cell_side_angstrom": 10.649, "positions_angstrom": {"Hf": [[2.35, 2.605, 1.498], [5.274, 3.774, 2.885], [0.399, 2.389, 9.718], [8.118, 8.282, 0.842], [0.206, 1.98, 3.965], [2.567, 9.41, 7.582], [8.178, 3.36, 5.099], [7.003, 7.428, 3.712], [9.344, 10.632, 7.161], [5.248, 7.223, 7.665], [3.824, 8.947, 10.541], [0.149, 4.415, 7.007], [2.816, 6.87, 2.302], [2.323, 6.651, 6.218], [0.017, 5.423, 0.526], [4.58, 4.254, 6.724], [10.47, 5.895, 4.132], [3.722, 1.453, 4.867], [0.815, 9.704, 2.162], [6.512, 1.657, 7.39], [2.729, 5.647, 9.295], [5.683, 3.499, 9.766], [3.505, 1.278, 8.965], [9.043, 7.373, 6.721], [0.238, 8.241, 9.759], [5.801, 6.26, 0.05]], "N": [[2.049, 5.992, 4.187], [5.987, 8.087, 9.723], [2.051, 9.313, 9.644], [7.109, 6.497, 1.662], [1.689, 4.087, 0.046], [4.078, 1.949, 2.675], [1.459, 3.473, 3.12], [7.042, 4.595, 3.638], [2.986, 0.757, 6.993], [2.706, 8.958, 1.953], [4.774, 10.353, 9.192], [0.233, 6.373, 6.345], [0.973, 2.594, 7.881], [4.843, 5.329, 8.812], [10.175, 3.965, 5.149], [4.022, 10.107, 4.228], [9.635, 5.373, 2.351], [9.525, 9.139, 5.777], [10.016, 9.523, 0.647], [4.942, 10.113, 1.44], [4.697, 2.674, 8.14], [8.798, 2.18, 3.526], [7.381, 2.699, 8.979], [3.067, 7.373, 8.076], [3.943, 3.67, 4.765], [7.539, 10.092, 10.516]], "O": [[9.082, 1.469, 0.919], [5.355, 4.398, 0.95], [8.619, 6.69, 4.756], [6.359, 3.473, 6.206], [1.174, 6.93, 1.22], [0.791, 6.301, 9.305], [8.85, 4.656, 7.557], [1.856, 2.004, 5.27], [4.753, 7.748, 2.956], [8.021, 8.738, 2.735], [9.719, 3.998, 9.847], [6.53, 1.794, 2.047], [0.626, 10.439, 4.067], [2.032, 1.437, 10.392], [7.188, 10.337, 7.915], [1.003, 1.128, 2.086], [1.705, 8.637, 5.807], [3.593, 4.895, 2.522], [0.762, 10.475, 7.502], [6.42, 8.877, 4.929], [0.311, 8.07, 3.6], [4.563, 8.995, 6.709], [3.747, 6.792, 0.331], [4.683, 1.933, 0.131], [9.391, 6.981, 10.624], [7.937, 3.702, 1.283], [8.172, 1.646, 6.349], [5.485, 0.727, 5.789], [4.503, 6.176, 6.064], [9.596, 8.638, 8.328], [10.447, 1.237, 5.937], [7.13, 7.095, 7.149], [2.385, 4.846, 7.302], [7.265, 5.155, 9.741], [9.722, 0.78, 9.244]], "Si": [[5.194, 9.771, 5.416], [7.971, 5.068, 2.228], [1.301, 1.298, 6.754], [0.311, 9.065, 4.93], [6.405, 9.761, 9.305], [2.649, 4.415, 3.856], [5.089, 1.12, 1.54], [8.288, 4.12, 9.013], [8.138, 2.239, 1.999], [9.049, 0.148, 10.606], [4.187, 9.332, 2.758]]}}, "run_times": ["melt and quench on the learned potential PET-MAD-S 1.6 (with VASP's single points, to correct its pressure), 6 runs (98 to 103 atoms): 4,987 to 12,301 s each on 4 vCPUs (AMD EPYC).", "r²SCAN+rVV10 relaxation in VASP, 6 runs (98 to 103 atoms): 270 to 1,032 s each on 16 vCPUs (AMD EPYC, Intel Xeon).", "r²SCAN response to a field in VASP, 4 runs (98 to 103 atoms): 742 to 1,768 s each on 16 vCPUs (AMD EPYC, Intel Xeon).", "r²SCAN+rVV10 force constants in VASP, 4 runs (98 to 103 atoms): 630 to 829 s each on 16 vCPUs (AMD EPYC).", "r²SCAN+rVV10 elastic constants in VASP, 6 runs (98 to 103 atoms): 851 to 1,272 s each on 16 vCPUs (AMD EPYC, Intel Xeon).", "HSE06 levels in VASP, 4 runs (98 to 103 atoms): 139 to 228 s each on 16 vCPUs (AMD EPYC, Intel Xeon).", "r²SCAN optical spectrum in VASP, 4 runs (98 to 103 atoms): 401 to 884 s each on 16 vCPUs (AMD EPYC, Intel Xeon)."]}